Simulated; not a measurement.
{"formula": "CoGa2Se4", "space_group": "P-3m1", "property": "electric field gradients and quadrupole couplings", "method": {"name": "r²SCAN+rVV10", "program": "dft", "known_error": "In our tests on 74 crystals, none a known magnet or with a U, 83 quadrupole couplings lay typically 10% from the measured ones, but small ones can be far off, and in four salts with nearly degenerate d orbitals Fe's Mössbauer splittings were mostly 1.6 to 3 times too large."}, "notes": ["The gradients are for atoms at rest. Vzz is the tensor's principal value of largest size. A coupling is the size of eQVzz/h, for the isotope's tabulated quadrupole moment Q (Stone, IAEA, INDC(NDS)-0833, 2021). A site's number counts its element's sites in the structure's order.", "The gradients are those of the magnetic state, whose order, uneven filling of the orbitals or slight distortion can give a site a gradient or an asymmetry that the structure's symmetry forbids. Where it makes a site's atoms differ, the largest is given. An NQR line leaves out the hyperfine field of that order, which would split it.", "The remaining notes are on the crystal's structure and ground state.", "Without a U, r²SCAN+rVV10 can turn an insulating sulfide or selenide with moments into a metal, as r²SCAN did GaV₄S₈ in our tests, though most such metals had no gap in HSE06 either.", "r²SCAN+rVV10 can give a metal moments that are too large, or that the real one lacks, and can choose the wrong order."], "caution": "Some of these results are doubtful; see the notes after them.", "values": {"sites": {"Co": {"Vzz_1e21_V_per_m2": 2.29, "asymmetry": 0.0, "isotope": "59Co", "quadrupole_coupling_size_MHz": 23.2, "highest_NQR_line_MHz": 4.98}, "Ga": {"Vzz_1e21_V_per_m2": -5.66, "asymmetry": 0.0, "Vzz_axis": "along c (towards a neighbouring Se)", "isotope": "69Ga", "quadrupole_coupling_size_MHz": 23.4, "highest_NQR_line_MHz": 11.7}, "Se1": {"Vzz_1e21_V_per_m2": 19.7, "asymmetry": 0.0}, "Se2": {"Vzz_1e21_V_per_m2": -11.3, "asymmetry": 0.0}}}, "structure": {"cell": {"a": 3.76, "c": 12.634}, "sites": [["Co", "1a", 0, 0, 0], ["Ga", "2d", "1/3", "2/3", 0.2801], ["Se", "2d", "1/3", "2/3", 0.0931], ["Se", "2d", "1/3", "2/3", 0.6299]], "relaxed_in": "r²SCAN+rVV10", "starting_structure": "a calculated one, made by putting other elements into a structure from the Materials Project or the Crystallography Open Database and relaxing it with the learned potential PET-OMat"}, "ground_state": {"method": "r²SCAN+rVV10", "program": "dft", "energy_above_hull_meV_per_atom": 31, "magnetic_order": "ferromagnetic", "kind_of_order_is_decided_in_this_method": false}, "notes_on_the_results": {"notes": ["By Löwdin's projections, Ga's p orbital along the axis of Vzz holds 0.62 electrons, and the two across it 0.55 each on average. These counts move charge from anions to cations, so they compare only between sites with like neighbours, and to about 0.03 electron. In our tests an imbalance of under 0.2 electron followed the gradient poorly.", "At Co, Se1 and Se2, a coarser mesh of k-points may change the gradient by up to a quarter, or by 0.04 × 10²¹ V/m² where it is small.", "The remaining notes are on the crystal's structure and ground state.", "The crystal lies 31 meV per atom above another structure of this formula, one built by analogy with a form of MnGa₂Se₄, in space group I-4.", "The magnetic order is undecided, since the lowest states are too close to rank with confidence.", "The Co ions lie on a symmetry axis and, by a rough count from the net moment, may have their d level partly filled, and no run started from a Jahn–Teller distortion that alternates from ion to ion. So r²SCAN+rVV10 could have missed a gap that needs such a distortion, or an order of the orbitals or charges."]}, "run_times": {"this_property": ["r²SCAN+rVV10 single point with electric field gradients, 2 runs (7 atoms, spin-polarised): 30 s (1,445 k-points) and 62 s (3,388 k-points) on 16 vCPUs (AMD EPYC).", "r²SCAN+rVV10 single point (7 atoms, 676 k-points, spin-polarised): 23 s on 16 vCPUs (AMD EPYC).", "Together these used 31 vCPU-minutes."]}}